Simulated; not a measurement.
{"material": "amorphous Si₅₂Y₂₃Al₁₈Ba₇ oxynitride with 33% N", "family": "silicate glasses and oxynitrides", "design": {"base": "Si", "second": "Ba", "second_percent": 7, "third": "Al", "third_percent": 18, "fourth": "Y", "fourth_percent": 23, "nitrogen": 33}, "nominal_atomic_percent": {"Al": 7.26, "Ba": 2.82, "N": 19.7, "O": 39.99, "Si": 20.96, "Y": 9.27}, "method": "The learned potential PET-MAD-S 1.6 cooled 6 melts of about 100 atoms (starting temperature 3800 to 4400 K) at 83 to 96 K/ps, with its pressure corrected to DFT's, to 45% of their starting temperature, and then to 300 K in a few ps. r²SCAN+rVV10 then relaxed each glass's atoms and volume at 0 K. Springs kept the hot anions from pairing. So fast a quench leaves more disorder than a real glass has, and the composition may really crystallise or unmix. VASP then calculated the cells in r²SCAN+rVV10 at one k-point, without spin. A cell counts as relaxed if no force is over 0.15 eV/Å. A learned potential proposes how the ions follow a strain or a field, and directions in which it slides are pinned. That can leave one cell's modulus a fifth too high. The moduli are Voigt's averages, an upper bound. Neighbours are counted within 1.32 times the cation's usual distance to its three nearest anions, and their means are over the cations. The mean bond length averages each kind of bond's median. The formation energy is from the elements' crystals and molecules, whose runs had their own cutoff and k-meshes, with no correction. The electrons' responses are plain r²SCAN's. The spectrum is of independent electrons on a finer mesh, with the empty bands raised by HSE06's shift. Tauc's line is fitted where α is 30,000 to 200,000 per cm, and no gap is given where it ends well below the cells' lowest transitions. The index is at 633 nm, from ε∞ in a finite field, with that spectrum's dispersion.", "check_against_measurements": {"summary": "Against measurements on dense films and bulk glasses of oxides and oxynitrides, this method's mean error, and its root-mean-square error in a change, were: density 1% low and 5% (45 cases); Young's modulus 18% low and 21% (29 cases); index 1% high and 3% (34 cases); dielectric constant κ 3% low and 37% (76 cases); Tauc gap 13% low and 23% (31 cases, and 1 with no value). Over amorphous materials of all sorts, they were 1% high and 2% for 50 bond lengths, and 1% high and 13% for 53 coordination numbers. No formation energy or thermal conductivity was compared.", "properties": {"density": {"bar": "met", "least_change_taken_as_resolved": "12%"}, "Young's modulus": {"bar": "missed, with an error in a change of 21% (23% among films), against a bar of 11% and 64% for predicting no change", "least_change_taken_as_resolved": "26%"}, "refractive index": {"bar": "missed, with an error in a change of 4.1% among films, against a bar of 3.5% and 19% for predicting no change", "least_change_taken_as_resolved": "7%"}, "dielectric constant κ": {"bar": "missed, with an error in a change of 37% (45% among films), against a bar of 15% and 90% for predicting no change", "least_change_taken_as_resolved": "45%"}, "Tauc gap": {"bar": "missed, with an error in a change of 23%, against a bar of 9% and 39% for predicting no change", "least_change_taken_as_resolved": "26%"}, "mean bond length": {"bar": "missed, with an error in a change of 2.7% among films, against a bar of 2% and 22% for predicting no change", "least_change_taken_as_resolved": "4%"}, "mean coordination number": {"bar": "missed, with an error in a change of 13% (15% among films), against a bar of 10% and 69% for predicting no change", "least_change_taken_as_resolved": "17%"}}}, "density_g_per_cm3": {"mean": 3.68, "standard_error": 0.031, "cells": 6}, "youngs_modulus_gpa": {"mean": 116.408, "standard_error": 4.065, "cells": 6}, "refractive_index": {"mean": 1.848, "standard_error": 0.004, "cells": 4}, "static_dielectric_constant": {"mean": 10.571, "standard_error": 0.364, "cells": 4}, "tauc_gap_ev": {"mean": 4.606, "standard_error": 0.142, "cells": 4}, "mean_coordination": {"mean": 4.888, "standard_error": 0.04, "cells": 6}, "mean_bond_length_angstrom": {"mean": 2.055, "standard_error": 0.007, "cells": 6}, "formation_energy_ev_per_atom": {"mean": -2.591, "standard_error": 0.012, "cells": 6}, "reuss_lower_bound_on_youngs_modulus_gpa": 107.71, "neighbours": {"Al": {"N": {"number": 1.721, "median_distance_angstrom": 1.884}, "O": {"number": 2.488, "median_distance_angstrom": 1.789}}, "Ba": {"N": {"number": 2.118, "median_distance_angstrom": 3.002}, "O": {"number": 6.294, "median_distance_angstrom": 2.889}}, "N": {"Al": {"number": 0.627, "median_distance_angstrom": 1.884}, "Ba": {"number": 0.305, "median_distance_angstrom": 3.002}, "Si": {"number": 1.754, "median_distance_angstrom": 1.706}, "Y": {"number": 1.034, "median_distance_angstrom": 2.435}}, "O": {"Al": {"number": 0.448, "median_distance_angstrom": 1.789}, "Ba": {"number": 0.448, "median_distance_angstrom": 2.889}, "Si": {"number": 1.243, "median_distance_angstrom": 1.648}, "Y": {"number": 0.954, "median_distance_angstrom": 2.336}}, "Si": {"N": {"number": 1.643, "median_distance_angstrom": 1.706}, "O": {"number": 2.357, "median_distance_angstrom": 1.648}}, "Y": {"N": {"number": 2.218, "median_distance_angstrom": 2.435}, "O": {"number": 4.145, "median_distance_angstrom": 2.336}}}, "spectrum": {"note": "Near and below the gap it includes the defect states that so fast a quench leaves.", "photon_energy_ev": [3.6, 4.1, 4.6, 5.1, 5.6, 6.1, 6.6, 7.1, 7.6], "epsilon_2": [0.0, 0.0, 0.027, 0.139, 0.407, 0.794, 1.23, 1.751, 2.255]}, "notes_on_the_results": {"remarks": ["HSE06's highest filled and lowest empty levels at Γ, which may be a defect's, lie 4.34, 4.36, 4.24, 4.74 eV apart in the cells. It puts the six levels on each side of the gap 0.96 eV further apart, on average, than r²SCAN does.", "Tauc's line is fitted to the cells' mean r²SCAN spectrum of independent electrons, raised by that much, where α is 30,000 to 200,000 cm⁻¹. α first reaches 10,000 cm⁻¹ at 4.95 eV and 100,000 cm⁻¹ at 6.05 eV.", "The cells' own indices are 1.850, 1.848, 1.837, 1.857, and those cells' mean density is 3.714 g/cm³."]}, "run_times": ["melt and quench on the learned potential PET-MAD-S 1.6 (with VASP's single points, to correct its pressure), 6 runs (97 to 102 atoms): 3,398 to 3,812 s each on 4 vCPUs (Intel Xeon).", "r²SCAN+rVV10 relaxation in VASP, 6 runs (97 to 102 atoms): 378 to 1,157 s each on 16 vCPUs (AMD EPYC, Intel Xeon).", "r²SCAN response to a field in VASP, 4 runs (97 to 102 atoms): 1,113 to 1,707 s each on 16 vCPUs (AMD EPYC, Intel Xeon).", "r²SCAN+rVV10 force constants in VASP, 4 runs (97 to 102 atoms): 418 to 1,083 s each on 16 vCPUs (AMD EPYC, Intel Xeon).", "r²SCAN+rVV10 elastic constants in VASP, 6 runs (97 to 102 atoms): 802 to 1,478 s each on 16 vCPUs (AMD EPYC, Intel Xeon).", "HSE06 levels in VASP, 4 runs (97 to 102 atoms): 162 to 285 s each on 16 vCPUs (AMD EPYC).", "r²SCAN optical spectrum in VASP, 4 runs (97 to 102 atoms): 687 to 877 s each on 16 vCPUs (AMD EPYC)."]}